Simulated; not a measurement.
{"formula": "Ag2ZrF6", "space_group": "P2_1/c", "property": "orbital make-up of the electronic states", "method": {"name": "r²SCAN, with Löwdin's projections of the states", "program": "our DFT code", "known_error": "In our tests on 61 crystals, our DFT code and VASP agreed within 0.05 eV on a centre and 1 point on a share nine times in ten, but another choice of orbitals often changes a share by 10 to 60% of itself, and typically moves a centre by 0.1 eV, or by 0.3 for an early metal's d and 0.7 for a metal's p."}, "notes": ["Our DFT code projects the states on free atoms' orbitals, made orthogonal by Löwdin's method, and our own script averages over energy, so counts and shares are approximate.", "A shell's centre is the mean energy of the middle 80% of its filled states, over all its element's atoms, and its marks are the means around their 10% and 90% points. Its count includes its share of the bonds, so a formally empty shell has one too.", "What a shell has below the lowest energy that is counted, as in the 2s bands of N, O and F, is left out, so its count can be short.", "Energies are from the valence-band top, and states are counted down to −12 eV. A shell may have gaps between its marks, so its centre is a mean and needn't be a level. Weight in a distant band can pull a mark far out, and the centre too.", "The shares of the highest filled and the lowest empty state are means over any states that are degenerate with them. Those within 0.3 eV can differ, since a flatter band nearby can outweigh that state.", "The remaining notes are on the crystal's structure and ground state.", "r²SCAN puts Cu's and Ag's filled d levels too high, so such a compound's gap is typically 1 to 2 eV too narrow, and can close."], "caution": "Some of these results are doubtful; see the notes after them.", "values": {"filled_shells": {"Ag 4d": {"electrons_per_atom": 10.0, "centre_eV": -0.6, "lower_mark_eV": -2.0, "upper_mark_eV": -0.2}, "Zr 4d": {"electrons_per_atom": 1.5, "centre_eV": -4.93, "lower_mark_eV": -5.4, "upper_mark_eV": -3.9}, "F 2p": {"electrons_per_atom": 5.6, "centre_eV": -3.9, "lower_mark_eV": -5.1, "upper_mark_eV": -2.7}}, "shares_within_0.3_eV_of_the_valence_band_top_percent": {"Ag 4d": 84, "F 2p": 15, "the rest": 1}, "shares_within_0.3_eV_of_the_conduction_band_bottom_percent": {"F 2p": 3, "Zr 4d": 1, "the rest": 96}, "shares_of_the_highest_filled_state_percent": {"Ag 4d": 81, "F 2p": 19, "the rest": 1}, "shares_of_the_lowest_empty_state_percent": {"F 2p": 1, "Zr 4d": 1, "the rest": 98}}, "structure": {"cell": {"a": 5.923, "b": 6.027, "c": 9.687, "beta": 118.16}, "sites": [["Ag", "4e", 0.3236, 0.0721, 0.7697], ["Zr", "2a", 0, 0, 0], ["F", "4e", 0.0371, 0.106, 0.2069], ["F", "4e", 0.2445, 0.7531, 0.6079], ["F", "4e", 0.3136, 0.1794, 0.0401]], "relaxed_in": "r²SCAN", "starting_structure": "a calculated one from the Alexandria database"}, "ground_state": {"method": "r²SCAN", "program": "our DFT code", "energy_above_hull_meV_per_atom": 80, "magnetic_order": "none"}, "notes_on_the_results": {"notes": ["The rest of the states lies in shells that aren't named, such as most elements' outer s, or in no orbital, as between the atoms. At the conduction-band bottom it is so large that the named shells are a poor description. Most metals' empty p shells aren't projected on, so their neighbours' counts and shares take in part of that weight.", "The remaining notes are on the crystal's structure and ground state.", "The crystal lies 80 meV per atom above another structure of this formula, one built by analogy with a form of K₂ZrF₆, in space group C2/c."]}, "run_times": {"this_property": ["Our DFT code, r²SCAN single point with density of states (18 atoms, 60 k-points, 630-point k-mesh for the density of states): 41 s on 16 vCPUs (AMD EPYC)."]}}